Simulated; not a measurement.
{"formula": "Ag2BeSiS4", "space_group": "I-4", "property": "point defect", "of": {"defect": "S vacancy"}, "method": {"name": "HSE06 supercell at one k-point, with the atoms held where r²SCAN left them after a search in PBEsol, and corrected for its size", "program": "VASP 6.6.1, with our DFT code for the band gap and the permittivities, and pydefect 0.10.1 for the correction", "known_error": "Seven anion vacancies' levels were 0.5 eV from measured ones on average."}, "notes": ["Charges from +2 to −2 were calculated, in a supercell of 48 atoms whose images lie 10.1 Å apart. There, at one mean-value k-point, away from Γ, VASP relaxed 14 defect structures with PBEsol, and then, with r²SCAN, the best at each charge that the defect held. A relaxation stops, often at its first step in the second functional, once it is predicted to gain under 4 meV more in the first or 8 meV in the second, and that gain is counted. One that runs out of steps may have up to 50 meV left. The size correction (after Kumagai and Oba) uses a static permittivity of 8.1 to 8.6 by axis.", "Only the nearest neighbours are listed, so longer bonds may be left out.", "The remaining notes are on the crystal's structure and ground state.", "r²SCAN puts Cu's and Ag's filled d levels too high, so such a compound's gap is typically 0.6 to 1.1 eV too narrow, and can close."], "caution": "Some of these results are doubtful; see the notes after them.", "structure": {"cell": {"a": 5.63, "c": 9.646}, "sites": [["Ag", "2a", 0, 0, 0], ["Ag", "2c", 0, 0.5, 0.25], ["Be", "2b", 0, 0, 0.5], ["Si", "2d", 0, 0.5, 0.75], ["S", "8g", 0.1858, 0.25, 0.6232]], "relaxed_in": "r²SCAN", "starting_structure": "a calculated one from the Alexandria database"}, "values": {"host_band_gap_eV": 3.38, "stable_charges": [2, 0, -1, -2], "further_charges_may_be_stable": true, "transition_levels": [{"charges": "+2/0", "above_valence_band_eV": 0.8, "below_conduction_band_eV": 2.58}, {"charges": "0/-1", "above_valence_band_eV": 2.87, "below_conduction_band_eV": 0.51}, {"charges": "-1/-2", "above_valence_band_eV": 3.05, "below_conduction_band_eV": 0.34}]}, "ground_state": {"method": "r²SCAN", "program": "our DFT code", "energy_above_hull_meV_per_atom": 0, "magnetic_order": "none"}, "notes_on_the_results": {"notes": ["VASP then ran HSE06 on five of the defect's structures and on the perfect cell, with the atoms held. Those are the states that were stable in r²SCAN or might become so, and the hybrid hasn't tested any other charge. The valence-band top is the perfect cell's highest level, moved by r²SCAN's step from its k-point to the true top, and the gap of 3.4 eV is HSE06's by our DFT code.", "As the Fermi level rises through the gap, the defect's charge goes from +2 to 0, then −1, then −2. (+2/0) lies 0.80 eV above the valence-band top and 2.58 eV below the conduction-band bottom. It takes more than one electron at once (negative U), and there the charge +1 lies 0.39 eV higher. (0/−1) lies 2.87 eV above the valence-band top and 0.51 eV below the conduction-band bottom. (−1/−2) lies 3.05 eV above the valence-band top and 0.34 eV below the conduction-band bottom.", "Counting from the valence-band top, the study from r²SCAN's energies, in the same gap, has (+2/0) at 0.74 eV; (0/−1) at 2.81 eV; (−1/−2) at 3.07 eV.", "At a charge of +2, its nearest Be (at first 2.12 Å away) moves about 0.7 Å outwards, its nearest Si (at first 2.14 Å away) moves about 0.85 Å outwards, and its 2 nearest Ag (at first 2.56 Å away) move about 0.55 Å outwards. At a charge of 0, one Ag atom nearby moves 1.2 Å towards the site, and then has 1 Si at 2.62 Å, 2 S at 2.64 to 2.79 Å and 2 Ag at 2.70 to 3.03 Å, while one other Ag atom moves 0.8 Å towards the site. At a charge of −1, with one unpaired electron and 65% of the atoms' spin on one Be, one Si and two Ag, one Ag atom nearby moves 1.6 Å towards the site, and then has 1 Si at 2.51 Å, 1 Be at 2.59 Å, 2 Ag at 2.64 to 2.99 Å and 1 S at 2.64 Å, while one other Ag atom moves 1.3 Å towards the site. At a charge of −2, one Ag atom nearby moves 1.7 Å towards the site, and then has 1 Si at 2.46 Å, 1 Be at 2.48 Å, 2 Ag at 2.63 to 3.04 Å and 1 S at 2.74 Å, while one other Ag atom moves 1.4 Å towards the site.", "The study in r²SCAN has these doubts, which the hybrid hasn't tested. With the Fermi level at the conduction-band bottom, Si on S's site and a distant vacancy of Si together cost 1.1 eV less, so there this vacancy may turn into such a pair.", "The charge −1 is stable by only 0.09 eV, which is within this method's error, so it may not be stable at all. HSE06 often makes so wide a gap too narrow, by a few tenths of an eV or, in the widest, by over 2 eV, so levels may lie further from one edge or both than is given, and one just inside the true gap may be missed."]}, "run_times": {"this_property": ["Our DFT code, r²SCAN single point (8 atoms, 4×4×4 k-mesh): 11 s on 4 vCPUs (AMD EPYC 7R43).", "Our DFT code, HSE06 single point with band energies (8 atoms, 4×4×4 k-mesh, bands at 1 k-point): 13 s on 16 vCPUs (AMD EPYC).", "Our DFT code, r²SCAN single point with band energies (8 atoms, 5×5×5 k-mesh, bands at 4 k-points): 7 s on 4 vCPUs (Intel Xeon 6975P-C).", "Our DFT code, r²SCAN DFPT Γ-point phonons, permittivity and Born charges with their ground state (8 atoms, 5×5×5 k-mesh, further k-points of its own for the field's response): 87 s on 4 vCPUs (Intel Xeon Platinum 8488C).", "pydefect, finite-size charge corrections, 25 runs: 2 to 5 s each on 4 vCPUs, summing to 62 s.", "Its runs, timed or not, include those on the perfect crystal, and the semilocal search for the defect's structures."]}}